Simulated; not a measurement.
{"formula": "Nb2Co3Ru3", "space_group": "Pmmm", "property": "magnetocrystalline anisotropy and orbital moments", "method": {"name": "r²SCAN with spin–orbit coupling, in the projected form, by second variation, summed by tetrahedra", "program": "dft", "known_error": "On 20 ferromagnetic metals in our tests, given their measured structures and orders, it had the measured easy direction for 16 and the anisotropy constant within a factor of two for 10, but another order can reverse its sign. r²SCAN has no unique form for spins that can tilt. On 60 random magnets with small cells, in the DFT code but with smearing, older PAW data and coarser k-meshes, the spin–orbit part in its multicollinear form, which we trust less, differed from the projected form's by a median of 21%, and had the other sign for 6. In the projected form, second variation came within 10% of self-consistent runs for 56 of the 58 of those that had both."}, "notes": ["The anisotropy is for 0 K, and includes the dipolar energy. We haven't tested the orbital moments against measurements.", "The remaining notes are on the crystal's structure and ground state.", "r²SCAN puts the magnetic metals Cr, Fe and Co too low in energy beside many of their compounds, so one that has been made can seem unstable, most of all where that element is among its competing phases.", "r²SCAN can give a metal moments that are too large, or that the real one lacks, and can choose the wrong order."], "caution": "Some of these results are doubtful; see the notes after them.", "values": {"anisotropy_constant_MJ_per_m3": 0.034, "anisotropy_energy_meV_per_magnetic_atom": 0.0077, "easy_axis": "a", "hard_axis": "c", "direction_is_clear_of_the_k_point_error": false, "orbital_moments_μB": {"spins along a": {"Co1": 0.075, "Co2": 0.073, "Ru1": 0.036}, "spins along b": {"Co1": 0.074, "Co2": 0.069, "Ru1": 0.022}}}, "structure": {"cell": {"a": 3.739, "b": 3.842, "c": 7.522}, "sites": [["Nb", "2q", 0, 0, 0.2497], ["Co", "1b", 0.5, 0, 0], ["Co", "2t", 0.5, 0.5, 0.2456], ["Ru", "1d", 0.5, 0, 0.5], ["Ru", "1e", 0, 0.5, 0], ["Ru", "1g", 0, 0.5, 0.5]], "relaxed_in": "r²SCAN", "starting_structure": "a calculated one from the Alexandria database"}, "ground_state": {"method": "r²SCAN", "program": "dft", "energy_above_hull_meV_per_atom": 89, "magnetic_order": "antiferromagnetic"}, "notes_on_the_results": {"notes": ["In the calculated order, spins are opposed in all of the Co1–Co2 pairs at 2.67 Å and in none of the Co2–Co2 pairs at 3.69 Å. An element's sites are numbered as they come in the structure. The real crystal's pattern can be another.", "Spin–orbit coupling is added to the collinear state by second variation. In r²SCAN the spin moments within atomic spheres are Co1 ±1.54, Co2 ±1.48, Ru1 ±0.33 μB. The magnetic atoms are taken to be those of Co1 and Co2.", "The easiest direction comes out as a. Spins along b cost 0.0077 meV per magnetic atom more, and along c, the hardest, 0.1312. The barrier between the first two is K = 0.034 MJ/m³, to within about 0.021 from the k-points and how they are summed. K is too near its error, so which direction is easier isn't settled.", "In meV per magnetic atom, the energy along b less that along a is made of −0.0065 from spin–orbit coupling in second variation with smearing, +0.0070 from removing the smearing and +0.0072 from the dipolar fields between the atoms (without a sample's shape). Half the change in each element's spin–orbit energy is Nb −0.0100, Co +0.1282, Ru −0.1278. That splits what two elements cause together equally between them, and would add up to the first part if second order were exact. The shares leave out what removing the smearing adds, so they are at best a rough guide to which element causes the anisotropy.", "Orbital moments are means over a site's atoms, projected on orthogonalised (Löwdin) atomic orbitals, in second variation, and positive where parallel to the atom's spin.", "The elements' parts nearly cancel, so second variation may be far off a self-consistent result.", "The dipolar part is summed over the spin density of the run without spin–orbit coupling. It leaves out each atom's field on itself, taking an atom to be all the points that lie nearest to it. With touching spheres as the atoms, it would be +0.0066 meV per magnetic atom, in place of +0.0072.", "In its projected form, r²SCAN sees the spin density only along the direction that is being tested, so a tilt of the spins away from that direction has no exchange field.", "The finest k-mesh has 2,000 points. The directions' energies are summed on it by tetrahedra, which have no smearing but converge more slowly with the k-mesh. The density, the spin and orbital moments and the elements' shares have a Gaussian smearing of 0.1 eV. The PAW data and the cutoff, of 561 eV, are the defaults of the DFT code."]}, "run_times": {"this_property": ["r²SCAN single point (16 atoms, 250 k-points, spin-polarised): 55 s on 8 vCPUs (Intel Xeon).", "NumPy and SciPy, dipolar sum over the spin density: 7 s on 8 vCPUs (Intel Xeon).", "r²SCAN single point with force-theorem magnetic anisotropy, continued from the converged state (16 atoms, 250 k-points, 2,000-point k-mesh for the non-self-consistent bands, spin-polarised): 11 min on 8 vCPUs (Intel Xeon).", "Together these used 94 vCPU-minutes."]}}